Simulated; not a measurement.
{"formula": "Sr4Ru6O18F", "space_group": "I23", "property": "relaxed structure and formation energy", "method": {"name": "r²SCAN", "program": "dft", "known_error": "On oxides and halides in our tests, it missed measured formation enthalpies by 0.07 eV per atom and volumes by 1% on average. Its competing phases and elements may have used any of our builds. Put on one zero, their energies agreed within 0.13 meV per atom in nine of ten, but about one magnetic run in fifty ended in another state."}, "notes": ["A learned potential took the relaxation's first steps, and DFT finished it. No distortion of lower symmetry was looked for, except any that an order of spins or orbitals brings, so the crystal may be unstable against one.", "The hull is built from a list of measured and predicted phases of these elements, in the same method. Most of those were relaxed by a learned potential and then loosely by DFT, which in a few left the potential's cell as it was.", "In our tests the cohesive energies of 22 transition metals missed by 0.4 eV per atom on average, and a compound carries its elements' errors in proportion.", "The states at the Fermi level are averaged over about 0.1 eV.", "A label such as O1 counts that element's sites, in the structure's order.", "The formation energy is relative to fcc Sr (ferromagnetic in r²SCAN, unlike the real metal; the moments lower that metal by about 8 meV per Sr atom), hcp Ru, O₂ molecules and F₂ molecules.", "Our list of phases has no other structure of this formula, so none was compared.", "Without a U, r²SCAN can turn an insulating oxide or halide with moments into a metal.", "The calculation leaves out spin–orbit coupling, which is strong on Ru, and can change or remove the moments, and with them the order and any gap.", "r²SCAN can give a metal moments that are too large, or that the real one lacks, and can choose the wrong order."], "caution": "Some of these results are doubtful; see the notes after them.", "structure": {"cell": {"a": 9.125}, "sites": [["Sr", "8c", 0.1646, 0.1646, 0.1646], ["Ru", "12e", 0.1394, 0.5, 0], ["O", "12d", 0.3353, 0, 0], ["O", "24f", 0.0114, 0.2894, 0.6481], ["F", "2a", 0, 0, 0]], "relaxed_in": "r²SCAN", "before_relaxation": {"source": "a guess, made by putting other elements into another crystal's structure, and relaxing or resizing it with learned potentials", "space_group": "I23", "cell": {"a": 9.1}, "sites": [["Sr", "8c", 0.1646, 0.1646, 0.1646], ["Ru", "12e", 0.1383, 0.5, 0], ["O", "12d", 0.334, 0, 0], ["O", "24f", 0.0111, 0.2893, 0.6478], ["F", "2a", 0, 0, 0]]}}, "values": {"formation_energy_eV_per_atom": -1.861, "energy_above_hull_meV_per_atom": 4, "cohesive_energy_eV_per_atom": 5.21, "band_gap_eV": 0.0, "states_at_fermi_level_per_eV_per_atom": 0.26, "unenhanced_sommerfeld_coefficient_mJ_per_K2_per_mol_of_atoms": 0.62, "density_g_per_cm3": 5.53, "volume_Å3_per_atom": 13.1, "magnetic_order": "antiferromagnetic", "kind_of_order_is_decided_in_this_method": false, "net_moment_μB_per_formula_unit": 0.0, "dimensions_of_bonding": 3, "is_polar": false, "nearest_neighbours_Å": {"Ru–O": 1.93, "Sr–F": 2.6}, "neighbours": {"Sr": "1 F at 2.60 Å and 9 O (3 at 2.61, 3 at 2.63 and 3 at 2.99 Å)", "Ru": "6 O (4 at 1.93 and 2 at 1.97 Å) and 1 Ru at 2.54 Å [RuO₆ octahedron, angles 86 to 99°]", "O1": "2 Ru at 1.97 Å (81° apart) and 2 Sr at 2.63 Å", "O2": "2 Ru at 1.93 Å (133° apart) and 2 Sr at 2.61 and 2.99 Å", "F": "4 Sr at 2.60 Å"}, "shortest_distances_of_other_pairs_Å": {"Sr–Ru": 3.42}, "lowest_mixture_of_other_formulas": [{"formula": "SrRu2O6", "space_group": "P-31m", "share_of_atoms": 0.569, "formation_energy_eV_per_atom": -1.666, "structure_is_from": "the Materials Project"}, {"formula": "Sr5Ru4O15", "space_group": "P-3c1", "share_of_atoms": 0.276, "formation_energy_eV_per_atom": -2.084, "structure_is_by_analogy": true}, {"formula": "RuO2", "space_group": "P4_2/mnm", "share_of_atoms": 0.103, "formation_energy_eV_per_atom": -1.193, "structure_is_from": "the Materials Project"}, {"formula": "SrF2", "space_group": "Fm-3m", "share_of_atoms": 0.052, "formation_energy_eV_per_atom": -4.24, "structure_is_from": "the Materials Project"}], "energy_above_that_mixture_meV_per_atom": 4}, "notes_on_the_results": {"notes": ["Through its 9 O and 1 F, Sr shares faces with 3 Ru, edges with 3 Sr and 3 Ru, and corners with 6 Sr and 3 Ru. Through its 6 O, Ru shares faces with 2 Sr, edges with 2 Sr and 1 Ru, and corners with 2 Sr and 4 Ru (Ru–O–Ru 133°).", "The relaxed crystal is itself among the listed phases, one built by analogy with a form of Sr₄Ru₆ClO₁₈.", "The magnetic order is undecided, since the lowest states are too close to rank with confidence.", "Its Fermi level lies about 0.2 eV above a gap of about 0.4 eV, with 2 electrons between them for every 58 atoms."]}, "run_times": {"relaxation_and_ground_state": ["The learned potential PET-MAD, first guess at the structure, which DFT may not use (29 atoms): 11 s on 4 vCPUs (Intel Xeon).", "r²SCAN single point, 2 runs (29 atoms): 21 s (3×3×3 k-mesh, spin-polarised) and 22 s (5×5×5 k-mesh, light settings) on 4 vCPUs (AMD EPYC).", "r²SCAN single point, 19 runs (spin-polarised): from 14 s (29 atoms, 128 k-points, light settings) to 2.8 min (58 atoms, 60 k-points) on 16 vCPUs (AMD EPYC), summing to 17 min.", "r²SCAN relaxation, 8 runs (spin-polarised): from 25 s (29 atoms, 5×5×5 k-mesh, 6 steps) to 3.6 min (58 atoms, 48 k-points, 11 steps) on 16 vCPUs (AMD EPYC), summing to 14 min.", "r²SCAN single point with band energies (58 atoms, 128 k-points, bands at 32 k-points, spin-polarised): 1.9 min on 16 vCPUs (AMD EPYC).", "Together these used 8.9 vCPU-hours."]}}